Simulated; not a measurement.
{"formula": "Ga4AsP3", "space_group": "P-43m", "property": "phonon-limited carrier mobility", "of": {"carriers": "electrons"}, "method": {"name": "Iterated Boltzmann equation with all phonons and electron–phonon matrix elements in PBEsol at the structure given, dipoles and quadrupoles included, on bands that our own script fitted to HSE06's, without spin–orbit coupling", "program": "ABINIT 10.8.3, and our DFT code for HSE06's bands", "known_error": "It leaves out defects, dopants and two-phonon scattering, and in our tests on ten mobilities it gave 0.7 to 3.2 times the measured value, and typically 1.7 times."}, "notes": ["The mobility is the ordered model's. Order can split the bands' edges, and scattering by disorder is left out, so the disordered alloy's may be several times lower.", "The remaining notes are on the crystal's structure and ground state.", "The gap in r²SCAN is typically 20 to 30% too narrow, by our tests."], "values": {"drift_mobility_300K_cm2_per_V_s": 490, "weighted_mobility_300K_cm2_per_V_s": 89, "diffusion_coefficient_300K_cm2_per_s": 13, "momentum_relaxation_time_300K_fs": 100, "acoustic_branches_share_of_resistance_to_nearest_5_percent": 10, "conductivity_mass_300K_in_electron_masses": 0.37, "density_of_states_mass_of_all_valleys_300K_in_electron_masses": 0.32, "effective_density_of_states_300K_1e19_per_cm3": 0.46, "modelled_seebeck_coefficient_at_1e18_per_cm3_300K_microvolt_per_K": -290, "modelled_highest_power_factor_300K_microwatt_per_cm_K2": 9.0, "electronic_permittivity": 9.7, "static_permittivity": 11.8, "highest_phonon_energy_meV": 47}, "structure": {"cell": {"a": 5.505}, "sites": [["Ga", "4e", 0.2542, 0.2542, 0.2542], ["As", "1a", 0, 0, 0], ["P", "3c", 0, 0.5, 0.5]], "relaxed_in": "r²SCAN", "starting_structure": "an ordered model of a disordered alloy, made by putting other elements into a structure from the Materials Project or the Crystallography Open Database and relaxing it with the learned potential PET-OMat"}, "ground_state": {"method": "r²SCAN", "program": "our DFT code", "energy_above_hull_meV_per_atom": 6, "magnetic_order": "none"}, "repeats": [{"of": "full electron–phonon transport", "report": ["On PBEsol's own bands and permittivity, EPW gives the electrons a mobility of 620 cm²/(V s), against about 660 from ABINIT. It used Quantum ESPRESSO's phonons, and only ABINIT's quadrupoles. The correction to HSE06 wasn't repeated. With ABINIT's correction, EPW's value becomes 460, against 490.", "EPW ran on PBEsol's own bands with ABINIT's quadrupoles, and its mobility is scaled by ABINIT's correction to HSE06, so those two are unchecked. So is all but the mobility in a weighted mobility, a relaxation time or a power factor. EPW's phonons between the calculated wavevectors weren't tested, and it leaves out any that are imaginary."]}], "notes_on_the_results": {"notes": ["The electrons lie in one valley at Γ. The band's next minimum is 0.34 eV further from the gap, in one valley at R.", "The permittivities are PBEsol's, with its gap widened by 0.76 eV, as much as HSE06 widens it between PBEsol's edges. 1/ε∞ − 1/ε₀, together with the polar phonons' energy, sets how strongly those of long wavelength scatter. At shorter wavelengths the scattering keeps more of PBEsol's own screening.", "The Seebeck coefficient and the power factor are from a model with these carriers alone, in which the conductivity is a power of the energy, fitted to the Boltzmann equation's solution. The power factor is the highest within the doping that the model covers, at about 5 × 10¹⁸ per cm³. The model leaves out scattering by dopants, screening by their carriers, and phonon drag. In our tests on 19 samples of seven crystals, within the doping that it covers, the model gave 0.3 to 1.4 times the measured Seebeck coefficients, and typically 0.8 times. It gave 1.2 to 6 times four measured power factors.", "With PBEsol's own bands (conductivity mass 0.34 mₑ) and electronic permittivity (11.4), the mobility would be about 1.4 times as high. With a third as many wavevectors for the carriers, the mobility is 2% higher."]}, "run_times": {"this_property": ["ABINIT, PBEsol search for band valleys with its ground state (8 atoms): 5.8 min on 32 vCPUs (AMD EPYC).", "ABINIT, PBEsol DFPT electron–phonon coupling with its ground state and iterative Boltzmann mobilities (8 atoms, 3×3×3 q-mesh, k-meshes up to 56×56×56 near the band edge): 39 min on 60 vCPUs (Intel Xeon)."]}}